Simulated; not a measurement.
{"formula": "Rb2TlAlSb2", "space_group": "Ibam", "property": "orbital make-up of the electronic states", "method": {"name": "r²SCAN+rVV10, with Löwdin's projections of the states", "program": "our DFT code", "known_error": "In our tests on 61 crystals, our DFT code and VASP agreed within 0.05 eV on a centre and 1 point on a share nine times in ten, but another choice of orbitals often changes a share by 10 to 60% of itself, and typically moves a centre by 0.1 eV, or by 0.3 for an early metal's d and 0.7 for a metal's p."}, "notes": ["Our DFT code projects the states on free atoms' orbitals, made orthogonal by Löwdin's method, and our own script averages over energy, so counts and shares are approximate.", "A shell's centre is the mean energy of the middle 80% of its filled states, over all its element's atoms, and its marks are the means around their 10% and 90% points. Its count includes its share of the bonds, so a formally empty shell has one too.", "Energies are from the valence-band top, and states are counted down to −17 eV. A shell may have gaps between its marks, so its centre is a mean and needn't be a level. Weight in a distant band can pull a mark far out, and the centre too.", "The shares of the highest filled and the lowest empty state are means over any states that are degenerate with them. Those within 0.3 eV can differ, since a flatter band nearby can outweigh that state.", "These states are calculated without spin–orbit coupling, which would split Rb 4p, Sb 5p and Tl 6p."], "caution": "Some of these results are doubtful; see the notes after them.", "structure": {"cell": {"a": 7.584, "b": 16.089, "c": 7.044}, "sites": [["Rb", "8j", 0.2184, 0.168, 0], ["Tl", "4a", 0, 0, 0.25], ["Al", "4b", 0.5, 0, 0.25], ["Sb", "8j", 0.1842, 0.4011, 0]], "relaxed_in": "r²SCAN+rVV10", "starting_structure": "a calculated one from the Alexandria database"}, "values": {"filled_shells": {"Rb 4p": {"electrons_per_atom": 6.0, "centre_eV": -12.68, "lower_mark_eV": -12.8, "upper_mark_eV": -12.5}, "Tl 6s": {"electrons_per_atom": 1.8, "centre_eV": -5.73, "lower_mark_eV": -7.9, "upper_mark_eV": -1.1}, "Tl 6p": {"electrons_per_atom": 1.4, "centre_eV": null, "lower_mark_eV": null, "upper_mark_eV": -1.2}, "Al 3p": {"electrons_per_atom": 1.9, "centre_eV": null, "lower_mark_eV": null, "upper_mark_eV": -1.6}, "Sb 5s": {"electrons_per_atom": 1.6, "centre_eV": -8.93, "lower_mark_eV": -10.2, "upper_mark_eV": -4.9}, "Sb 5p": {"electrons_per_atom": 3.9, "centre_eV": -2.19, "lower_mark_eV": -5.0, "upper_mark_eV": -0.7}}, "shares_within_0.3_eV_of_the_valence_band_top_percent": {"Sb 5p": 70, "Tl 6s": 14, "Al 3p": 3, "Tl 6p": 2, "Sb 5s": 2, "the rest": 9}, "shares_within_0.3_eV_of_the_conduction_band_bottom_percent": {"Tl 6p": 44, "Sb 5p": 11, "Al 3p": 3, "Sb 5s": 2, "the rest": 40}, "shares_of_the_highest_filled_state_percent": {"Sb 5p": 71, "Tl 6s": 11, "Al 3p": 6, "Sb 5s": 3, "the rest": 9}, "shares_of_the_lowest_empty_state_percent": {"Tl 6p": 46, "Sb 5p": 8, "Sb 5s": 2, "Al 3p": 1, "the rest": 43}}, "ground_state": {"method": "r²SCAN+rVV10", "program": "our DFT code", "energy_above_hull_meV_per_atom": 30, "magnetic_order": "none"}, "notes_on_the_results": {"notes": ["Part of Tl 6p lies far down, among the s bands, which pull its lower mark down to −10.1 eV, and can pull its centre too, which comes out at −3.53 eV, so neither is given as a value.", "Part of Al 3p lies far down, among the s bands, which pull its lower mark down to −9.5 eV, and can pull its centre too, which comes out at −4.36 eV, so neither is given as a value.", "The highest energy at which Rb 4p holds most of the states is −12.54 eV, and the next band begins 0.15 eV above that.", "The rest of the states lies in shells that aren't named, such as most elements' outer s, or in no orbital, as between the atoms. At the conduction-band bottom it is so large that the named shells are a poor description. Most metals' empty p shells aren't projected on, so their neighbours' counts and shares take in part of that weight.", "The remaining notes are on the crystal's structure and ground state.", "In r²SCAN+rVV10, a gap as narrow as this crystal's is often half the real one, or less."]}, "run_times": {"this_property": ["Our DFT code, r²SCAN+rVV10 single point with density of states (12 atoms, 5×5×5 k-mesh, 9×9×9 k-mesh for the density of states): 43 s on 16 vCPUs (Intel Xeon)."]}}